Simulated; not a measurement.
{"formula": "SrZrSb2", "space_group": "R3m", "property": "plasma frequency and Fermi velocity", "method": {"name": "r²SCAN+rVV10", "program": "The DFT code and BoltzTraP2 26.3.1", "known_error": "In our tests on 28 metals, its plasma frequencies missed the measured ones by 13% in the median and were mostly too high, most of all in the magnets Fe and FeSn, at 1.7 and 2.6 times the measured."}, "notes": ["BoltzTraP2 interpolated the bands from 1404 irreducible k-points. The sums over the Fermi surface are at 300 K, without spin–orbit coupling. The plasma frequency is Drude's, unscreened. All electrons are taken to have one mean free path λ, which isn't calculated. Correlations that make electrons heavier are left out."], "values": {"plasma_frequency_eV": 2.48, "rms_fermi_velocity_1e5_m_per_s": 5.43, "resistivity_times_mean_free_path_1e-16_ohm_m2": 45.4, "lowest_plasma_frequency_eV": 2.03, "highest_plasma_frequency_eV": 2.67, "resistivity_times_mean_free_path_along_best_axis_1e-16_ohm_m2": 39.9, "resistivity_times_mean_free_path_along_worst_axis_1e-16_ohm_m2": 62.9}, "structure": {"cell": {"a": 4.256, "c": 23.2}, "sites": [["Sr", "3a", 0, 0, 0], ["Zr", "3a", 0, 0, 0.1704], ["Sb", "3a", 0, 0, 0.5729], ["Sb", "3a", 0, 0, 0.7646]], "relaxed_in": "r²SCAN+rVV10", "starting_structure": "a calculated one from the Alexandria database"}, "ground_state": {"method": "r²SCAN+rVV10", "program": "dft", "energy_above_hull_meV_per_atom": 58, "magnetic_order": "none"}, "notes_on_the_results": {"notes": ["The plasma frequency is 2.67 eV in the ab plane and 2.03 along c, with a root mean square of 2.48. On their own k-mesh, these sums have 0.24 states per eV and atom at the Fermi level.", "The resistivity times λ is 39.9 × 10⁻¹⁶ Ω m² in the ab plane and 62.9 along c, with a harmonic mean of 45.4.", "The remaining notes are on the crystal's structure and ground state.", "The crystal lies 58 meV per atom above another structure of this formula, one from Alexandria in space group R-3m."]}, "run_times": {"this_property": ["r²SCAN+rVV10 single point with band energies, 2 runs (4 atoms, 400 k-points): 25 s (bands at 80 k-points) and 27 s (bands at 213 k-points) on 4 vCPUs (Intel Xeon).", "r²SCAN+rVV10 single point with band energies, 5 runs (4 atoms, 400 k-points): from 10 s (bands at 320 k-points) to 29 s (bands at 1,404 k-points) on 16 vCPUs (Intel Xeon), summing to 76 s.", "BoltzTraP2, band interpolation and Boltzmann transport, 4 runs (4 atoms, 4 bands): from 4 s (80 irreducible k-points) to 13 s (1,404 irreducible k-points) on 4 vCPUs (Intel Xeon), summing to 26 s.", "Together these used 25 vCPU-minutes."]}}